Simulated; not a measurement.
{"formula": "Y3AuO6", "space_group": "P-1", "property": "electronic permittivity and Born charges", "method": {"name": "HSE06 perturbation theory, with the ions held, on the structure from r²SCAN", "program": "dft", "known_error": "In our tests of HSE06 on 19 crystals without moments, the electronic permittivity was typically 2% from the measured one, and at worst 35% too low."}, "notes": ["The indices and the reflectance, at normal incidence, hold well below the gap and above the vibrations, and the polarisability is by Clausius and Mossotti's relation. A single permittivity is a mean over directions, and the single index and the reflectance follow from the mean electronic permittivity. The principal indices are listed lowest first, and the birefringence is their spread.", "Tensors have x along a and y in the plane of a and b, and a Born tensor is that of the atom at its site's listed position, with a row for each direction of the field. An element's sites are numbered in the structure's order.", "The structure's stability wasn't tested in HSE06.", "The values leave out spin–orbit coupling.", "The remaining notes are on the crystal's structure and ground state.", "In our tests on compounds of Rh, Ir, Pd, Pt or Au with oxygen or a halogen, the gap in r²SCAN was typically 30 to 50% narrower than HSE06's, which may itself be too wide."], "structure": {"cell": {"a": 3.579, "b": 5.53, "c": 7.017, "alpha": 90.02, "beta": 102.73, "gamma": 91.22}, "sites": [["Y", "1a", 0, 0, 0], ["Y", "2i", 0.3888, 0.4694, 0.7357], ["Au", "1b", 0, 0, 0.5], ["O", "2i", 0.1274, 0.7985, 0.2879], ["O", "2i", 0.1641, 0.3135, 0.3931], ["O", "2i", 0.478, 0.7439, 0.9716]], "relaxed_in": "r²SCAN", "starting_structure": "a guess, made by putting other elements into another crystal's structure, and relaxing or resizing it with learned potentials"}, "values": {"electronic_permittivity": 4.29, "refractive_index": 2.07, "principal_refractive_indices": [1.914, 2.095, 2.192], "birefringence": 0.277, "reflectance_below_the_gap": 0.122, "electronic_polarisability_Å3_per_formula_unit": 16.9, "electronic_permittivity_tensor": [[3.91, 0.11, -0.34], [0.11, 4.79, 0.04], [-0.34, 0.04, 4.16]], "born_charges_e": [{"site": "Y1", "mean": 3.88, "tensor": [[4.15, 0.21, -0.38], [0, 3.32, -0.22], [-0.01, -0.67, 4.17]]}, {"site": "Y2", "mean": 3.93, "tensor": [[3.56, -0.05, 0.08], [0.06, 4.47, -0.01], [0, 0.28, 3.75]]}, {"site": "Au", "mean": 1.99, "tensor": [[1.17, 0.17, -0.93], [0.18, 3.02, 0.29], [-1.0, 0.38, 1.77]]}, {"site": "O1", "mean": -2.18, "tensor": [[-1.93, 0.21, 0.36], [0.36, -2.3, -0.45], [0.37, -0.32, -2.3]]}, {"site": "O2", "mean": -2.13, "tensor": [[-1.94, -0.4, 0.04], [-0.59, -2.72, 0.62], [0.1, 0.42, -1.71]]}, {"site": "O3", "mean": -2.56, "tensor": [[-2.35, 0.05, 0.17], [0.07, -2.61, -0.2], [0.03, -0.24, -2.71]]}]}, "ground_state": {"method": "r²SCAN", "program": "dft", "energy_above_hull_meV_per_atom": 0, "magnetic_order": "none"}, "run_times": {"this_property": ["HSE06 single point (10 atoms, 32 k-points): 12 s on 16 vCPUs (AMD EPYC).", "HSE06 DFPT permittivity and Born charges with their ground state (10 atoms, 32 k-points, further k-points of its own for the field's response): 67 s on 16 vCPUs (AMD EPYC).", "Together these used 21 vCPU-minutes."]}}